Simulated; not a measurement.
{"formula": "Li3MnV(P2O7)2", "space_group": "P1", "property": "refractive index and optical absorption", "method": {"name": "r²SCAN+U by independent particles, moved to HSE06's gap, without excitons, local fields, phonons or spin–orbit coupling", "program": "dft", "known_error": "We have no test on magnets, and in our tests on 54 other crystals with direct gaps over 1.2 eV, it missed the refractive index measured below the gap by 3% on average."}, "notes": ["In a magnet one shift for all transitions is crude, and those within an ion's own shell, which colour many such crystals, are missing.", "The onsets share the error of HSE06's gap. In our tests on 44 magnetic insulators of 3d metals, HSE06 missed the measured gap, mostly an edge of absorption, by 0.7 eV on average, and was usually too wide.", "Coordinates of k are in the reciprocal axes of the conventional cell.", "The remaining notes are on the crystal's structure and ground state.", "In our tests on oxides, the gap in r²SCAN with a U missed measured ones by 0.5 eV on average, and was about as often too wide as too narrow.", "r²SCAN+U can choose the wrong magnetic order, or give one to a crystal that really has none."], "caution": "The crystal's structure or ground state is in some doubt; see the notes after the results.", "values": {"refractive_index_at_long_wavelengths": 1.62, "electronic_permittivity": 2.62, "refractive_index_at_589_nm": 1.64, "refractive_index_at_589_nm_by_polarisation": {"at 53° from a": 1.61, "at 44° from c": 1.64, "at 46° from c": 1.66}, "birefringence_at_long_wavelengths": 0.044, "birefringence_at_589_nm": 0.055, "abbe_number": 43, "onset_of_direct_absorption_at_1_per_μm_eV": 3.46, "onset_above_band_gap_eV": 0.16, "onset_of_direct_absorption_at_10_per_μm_eV": 6.28, "direct_absorption_at_589_nm_per_μm": 0, "efficiency_of_an_ideal_solar_cell_0.5_μm_thick_by_direct_absorption_percent": 1.6}, "structure": {"cell": {"a": 4.972, "b": 7.026, "c": 8.226, "alpha": 89.25, "beta": 89.84, "gamma": 70.79}, "sites": [["Li", "1a", 0, 0, 0], ["Li", "1a", 0.1054, 0.5652, 0.6891], ["Li", "1a", 0.4577, 0.2455, 0.1962], ["Mn", "1a", 0.477, 0.1735, 0.8209], ["V", "1a", 0.0635, 0.6277, 0.3412], ["P", "1a", 0.0607, 0.9834, 0.6166], ["P", "1a", 0.4815, 0.816, 0.1348], ["P", "1a", 0.6777, 0.3819, 0.5149], ["P", "1a", 0.8825, 0.4285, 0.022], ["O", "1a", 0.0512, 0.4247, 0.1786], ["O", "1a", 0.0708, 0.4074, 0.875], ["O", "1a", 0.1163, 0.7842, 0.5286], ["O", "1a", 0.1967, 0.7836, 0.1702], ["O", "1a", 0.3224, 0.0411, 0.6373], ["O", "1a", 0.4061, 0.0159, 0.0412], ["O", "1a", 0.4784, 0.4312, 0.3682], ["O", "1a", 0.5203, 0.4137, 0.6749], ["O", "1a", 0.6468, 0.648, 0.0061], ["O", "1a", 0.6671, 0.8078, 0.2798], ["O", "1a", 0.7303, 0.2727, 0.0321], ["O", "1a", 0.8435, 0.1449, 0.4957], ["O", "1a", 0.9044, 0.4852, 0.5095], ["O", "1a", 0.9076, 0.9767, 0.7773]], "relaxed_in": "r²SCAN+U (U = 1.7 eV on Mn and 1 eV on V)", "starting_structure": "a calculated one from the Materials Project"}, "ground_state": {"method": "r²SCAN+U", "program": "dft", "energy_above_hull_meV_per_atom": 13, "magnetic_order": "ferromagnetic", "kind_of_order_is_decided_in_this_method": false}, "notes_on_the_results": {"notes": ["Every transition is moved up by 1.58 eV, which makes the least direct gap 3.31 eV, as in HSE06. That is also its band gap, to within 0.02 eV.", "The transition across r²SCAN+U's least direct gap, at the zone-boundary point k = (0.5, 0, −0.5), is forbidden or nearly so: its Kane energy 2|p|²/m is under 0.01 eV. No transition at that point up to 3.0 eV higher has a mean Kane energy of 1 eV.", "Some polarisation reaches 1 per μm at 3.32 eV, and each has done so by 5.17 eV. But they don't all reach it at once until 5.36 eV.", "Up to 10 eV, the mean ε₂, smoothed by 0.1 eV, has peaks of 0.34 at 3.7 eV, 0.39 at 5.6 eV, 0.40 at 6.6 eV and 0.45 at 7.1 eV.", "The remaining notes are on the crystal's structure and ground state.", "The magnetic order is undecided, since the lowest states are too close to rank with confidence.", "The gap depends on the order: in r²SCAN+U and on the same k-points, another state, with opposed spins and no net moment, has a gap that is 0.11 eV wider."]}, "run_times": {"this_property": ["HSE06 single point with band energies (23 atoms, 30 k-points, bands at 7 k-points, spin-polarised): 1.9 min on 16 vCPUs (Intel Xeon).", "r²SCAN+U single point with independent-particle optics (23 atoms, 192 k-points, 146 bands, k·p interpolation between the k-points, spin-polarised): 3.0 min on 16 vCPUs (Intel Xeon).", "r²SCAN+U single point with independent-particle optics (23 atoms, 192 k-points, 1 k-point for the optics, 42 empty bands, spin-polarised): 3.2 min on 16 vCPUs (Intel Xeon).", "Together these used 2.1 vCPU-hours."]}}